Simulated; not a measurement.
{"material": "amorphous SiO₂/largely crystalline HfO₂ with an oxide layer of Sr, at 10.9×10¹⁴ cations/cm²", "family": "thinner and thicker dipole layers between amorphous silica and largely crystalline hafnia", "design": {"dopant": "Sr", "codopant": null, "share": 50, "cations": 12}, "added_cations_1e14_per_cm2": {"Sr": 10.88}, "method": "Learned potentials made this structure. NEP89 quenched the two films, and PET-MAD relaxed them, and then, with every mass set to 25 u, melted the middle of the stack at 5000 K, held it at 3200 K for 4.5 ps, cooled it to 1400 K in 9 ps and then to 100 K, and relaxed it. r²SCAN at 500 eV (PAW, Γ point, dipole correction) then relaxed it for up to 12 steps, towards 0.12 eV/Å. Atoms tagged 0 stayed where the potentials put them, and those tagged 2 moved as one body. The undoped stacks' and crystalline oxides' values were calculated beforehand in the DFT code, with the same PAW files. A threshold shift is the vacuum step of a blank, which is the same stack with a layer of HfO₂, less this stack's. The blank's layer has as many cations as this one. What HSE06 adds to the blank is taken from a blank with eight. No cell was tested for whether bonds still join the silica to the hafnia.", "check_against_measurements": "At this dose the method failed its check. With La, Al and Y, mean shifts from the blank were 0.37 V off, where predicting no shift gives 0.29, though the three came out in the measured order. From the stack with no layer, which wasn't the check's zero, they were 0.20 V off. The measured values were interpolated or scaled from other doses, and the other elements and quantities are unchecked at this one. Measured with Sr alone, in other stacks: the most negative of five caps of unknown dose (Kirsch et al., Applied Physics Letters, 2008), whose shifts were 0.25 to 0.6 V in size (Sivasubramani et al., VLSI Symposium 2007).", "limits": "There is no silicon channel, gate metal or fixed charge, and the layer was put at the interface by hand. The potentials have no explicit long-range electrostatics. PET-MAD's energies favour large dipoles more than r²SCAN's do, so it probably exaggerates differences between layers. The slab's free faces can set its gap. The melt's height is fixed by an assumed volume for each oxide, which the added thickness mostly repeats.", "note": "This is one small glass. Its step scatters from glass to glass by 0.6 to 1.2 V, depending on the layer, so only the mean of many is a prediction. A state's shares are as the DFT code divides it among the atoms, and another division would give other shares.", "zero_of_the_shifts": "The blank only adds HfO₂ to HfO₂, which should shift nothing, yet its vacuum step lies 0.41 ± 0.05 V from that of the stack with no layer, for an unknown cause. So the zero of these shifts is unsure by about that much, and those from the blank were mostly more negative than the measured ones.", "threshold_shift_of_all_cells_V": {"mean": -1.608, "standard_error": 0.092, "cells": 128, "mean_from_the_stack_with_no_layer": -1.198}, "r2SCAN": {"vacuum_step_hafnia_less_silica_eV": -0.939, "slab_gap_eV": 2.711, "highest_filled_state_shares": {"Si": 0.0, "O": 0.91, "Hf": 0.0, "Sr": 0.09}, "lowest_empty_state_shares": {"Si": 0.0, "O": 0.39, "Hf": 0.61, "Sr": 0.0}, "threshold_shift_V": -0.905, "largest_force_left_eV_per_angstrom": 0.082, "dopants": {"Sr": {"effective_coordination_number": 4.67, "oxygen_bond_angstrom": 2.48, "share_of_its_oxygens_on_Si": 0.76, "share_of_its_oxygens_on_Hf": 0.24}}, "Si_O_Si_bridges": 38, "oxygens_on_one_Si": 20, "O_O_bonds": 0}, "structure_from_the_learned_potentials": {"cell_angstrom": [10.5, 10.5, 31.0], "elements": "Si O O O O Si O Si O O O O O O O O Si O O O O Si Si O Si Si Si Si O O O O O O O O O Si O O O Si Si O O O Si O Si Si Si Si O O Si O O O O O O O Si Si O O Si Si O Si O O Hf O O O Hf O O Hf O Hf Hf Hf O O O Hf Hf Hf O O O O O O O O O O O Hf O Hf Hf O O O Hf Hf O Hf O Hf O O O O O Hf Hf O O O O O Hf O O O O Hf Hf O Hf O O O O O O O Hf Hf Sr Sr O O O Sr O O Sr Sr Sr Sr Sr O O Sr O O O O O Sr Sr Sr", "tags": "111110011001101000000000011101110111111111001001100110110110101100000001212111111121211212121212122122221121111111212222212221112212211122221222111111111111111111111111", "positions_angstrom": [[2.672, 0.216, 11.44], [5.567, 2.588, 10.381], [9.683, 1.505, 12.271], [2.328, 9.766, 12.67], [4.147, 10.352, 10.75], [8.188, 0.898, 7.061], [1.486, 5.811, 5.412], [6.836, 2.864, 11.238], [10.036, 6.152, 11.705], [5.612, 6.841, 7.408], [10.018, 4.666, 8.671], [8.258, 2.76, 10.412], [6.156, 2.808, 15.559], [2.063, 1.444, 8.032], [8.666, 9.202, 10.718], [3.98, 1.221, 6.083], [5.26, 0.381, 6.654], [0.76, 6.857, 7.727], [5.217, 0.581, 8.255], [10.128, 4.132, 6.165], [8.543, 2.496, 7.388], [6.962, 6.324, 8.207], [1.515, 7.2, 6.321], [6.756, 0.891, 6.249], [4.861, 9.972, 9.363], [8.972, 9.109, 14.662], [9.74, 2.38, 10.862], [4.781, 3.774, 15.548], [9.312, 0.175, 6.087], [4.51, 5.423, 11.259], [8.248, 4.609, 15.477], [1.845, 4.984, 12.571], [3.102, 7.544, 6.535], [9.936, 9.828, 15.738], [1.585, 2.87, 18.262], [2.575, 1.789, 11.636], [6.269, 9.395, 9.915], [7.765, 3.121, 15.728], [1.631, 10.306, 10.167], [10.378, 1.625, 9.579], [6.551, 5.654, 9.614], [2.259, 3.0, 16.766], [1.259, 4.335, 6.125], [4.125, 8.691, 8.67], [1.535, 5.57, 10.034], [7.865, 5.227, 7.342], [2.407, 1.551, 6.402], [7.8, 8.176, 15.293], [0.714, 5.144, 11.471], [0.943, 5.465, 8.548], [9.067, 4.085, 7.42], [7.818, 9.154, 9.394], [6.286, 7.914, 19.839], [0.387, 9.993, 7.951], [8.392, 1.336, 13.286], [7.052, 1.717, 12.447], [1.448, 0.438, 5.706], [6.901, 4.373, 11.912], [2.545, 6.969, 15.366], [7.754, 7.709, 8.64], [0.213, 3.591, 11.245], [8.077, 10.421, 8.406], [6.08, 5.66, 11.208], [1.801, 6.091, 16.47], [0.643, 8.482, 5.768], [5.111, 9.277, 6.33], [0.287, 9.986, 6.328], [4.492, 8.036, 7.213], [2.027, 2.975, 5.668], [0.948, 0.635, 8.952], [1.867, 4.512, 7.628], [1.704, 4.422, 16.118], [8.468, 9.736, 24.05], [8.899, 4.243, 19.859], [4.588, 9.729, 25.536], [8.672, 2.717, 21.924], [9.897, 0.943, 21.497], [3.191, 0.992, 19.956], [0.673, 2.481, 21.21], [2.582, 6.243, 19.89], [5.998, 2.689, 21.705], [4.93, 8.006, 21.433], [0.634, 0.974, 25.146], [2.222, 9.562, 19.939], [7.353, 0.987, 23.766], [6.401, 4.473, 19.916], [5.964, 9.804, 21.504], [5.885, 0.982, 25.16], [7.532, 6.273, 20.035], [3.226, 6.22, 24.055], [1.149, 7.61, 20.412], [1.779, 9.722, 25.574], [6.093, 6.254, 21.71], [4.588, 6.223, 25.537], [8.829, 8.174, 19.944], [1.78, 6.219, 25.574], [2.526, 6.148, 17.944], [7.033, 6.235, 25.588], [1.783, 2.72, 25.573], [1.203, 4.823, 20.471], [4.638, 4.479, 23.572], [0.636, 7.972, 25.151], [4.634, 0.977, 23.574], [0.635, 4.472, 25.15], [2.35, 2.931, 20.154], [3.908, 3.034, 16.821], [4.591, 2.731, 25.529], [7.863, 6.335, 18.148], [7.365, 2.71, 20.217], [10.056, 8.149, 21.462], [9.087, 6.218, 21.739], [4.739, 0.955, 21.4], [3.53, 6.242, 21.844], [10.052, 4.326, 21.431], [9.881, 0.986, 23.563], [3.467, 2.746, 21.92], [9.885, 7.98, 23.567], [4.638, 7.971, 23.578], [9.838, 9.735, 25.521], [5.885, 4.482, 25.162], [8.471, 6.235, 24.055], [3.64, 8.06, 19.817], [7.356, 7.983, 23.77], [7.034, 2.733, 25.582], [7.031, 9.733, 25.579], [8.707, 9.754, 21.948], [4.996, 4.535, 21.477], [3.477, 9.708, 21.911], [2.107, 0.972, 23.758], [9.839, 6.23, 25.528], [8.756, 1.02, 19.864], [8.469, 2.736, 24.051], [3.224, 9.723, 24.057], [6.103, 1.132, 19.706], [7.364, 9.754, 19.91], [3.703, 4.432, 19.9], [9.883, 4.484, 23.566], [2.112, 7.97, 23.765], [7.356, 4.489, 23.771], [2.108, 4.471, 23.76], [1.218, 9.779, 18.32], [9.841, 2.732, 25.523], [5.887, 7.979, 25.164], [3.224, 2.723, 24.052], [8.433, 6.138, 13.616], [1.696, 2.783, 13.623], [4.505, 9.499, 16.302], [8.173, 10.305, 13.748], [8.207, 2.558, 17.194], [10.179, 1.024, 17.376], [3.897, 3.527, 14.234], [1.65, 1.778, 15.911], [3.815, 5.9, 13.58], [3.482, 3.562, 10.28], [6.486, 9.273, 12.312], [9.39, 8.21, 17.533], [9.552, 4.698, 17.512], [5.133, 5.322, 15.724], [7.394, 9.741, 18.0], [2.294, 9.436, 15.547], [9.765, 8.224, 13.604], [0.272, 6.531, 16.675], [6.492, 6.914, 12.147], [8.613, 2.218, 14.603], [0.702, 9.959, 21.255], [5.856, 7.537, 16.807], [0.278, 8.483, 11.574], [5.653, 0.794, 17.145]]}, "structure_after_r2SCAN": {"cell_angstrom": [10.5, 10.5, 31.0], "elements": "Si O O O O Si O Si O O O O O O O O Si O O O O Si Si O Si Si Si Si O O O O O O O O O Si O O O Si Si O O O Si O Si Si Si Si O O Si O O O O O O O Si Si O O Si Si O Si O O Hf O O O Hf O O Hf O Hf Hf Hf O O O Hf Hf Hf O O O O O O O O O O O Hf O Hf Hf O O O Hf Hf O Hf O Hf O O O O O Hf Hf O O O O O Hf O O O O Hf Hf O Hf O O O O O O O Hf Hf Sr Sr O O O Sr O O Sr Sr Sr Sr Sr O O Sr O O O O O Sr Sr Sr", "tags": "111110011001101000000000011101110111111111001001100110110110101100000001212111111121211212121212122122221121111111212222212221112212211122221222111111111111111111111111", "positions_angstrom": [[2.682, 0.269, 11.407], [5.609, 2.619, 10.424], [9.733, 1.543, 12.25], [2.341, 9.862, 12.668], [4.155, 10.367, 10.749], [8.188, 0.898, 7.061], [1.486, 5.811, 5.412], [6.873, 2.944, 11.271], [10.055, 6.188, 11.654], [5.612, 6.841, 7.408], [10.018, 4.666, 8.671], [8.294, 2.848, 10.439], [6.265, 2.91, 15.46], [2.063, 1.444, 8.032], [8.672, 9.221, 10.715], [3.98, 1.221, 6.083], [5.26, 0.381, 6.654], [0.76, 6.857, 7.727], [5.217, 0.581, 8.255], [10.128, 4.132, 6.165], [8.543, 2.496, 7.388], [6.962, 6.324, 8.207], [1.515, 7.2, 6.321], [6.756, 0.891, 6.249], [4.861, 9.972, 9.363], [9.075, 9.18, 14.584], [9.775, 2.428, 10.851], [4.9, 3.886, 15.431], [9.312, 0.175, 6.087], [4.527, 5.528, 11.211], [8.411, 4.653, 15.359], [1.879, 5.061, 12.555], [3.102, 7.544, 6.535], [10.017, 9.952, 15.641], [1.689, 3.042, 18.15], [2.576, 1.844, 11.532], [6.267, 9.398, 9.922], [7.87, 3.198, 15.682], [1.646, 10.304, 10.152], [10.387, 1.644, 9.571], [6.58, 5.651, 9.613], [2.374, 3.165, 16.66], [1.259, 4.335, 6.125], [4.125, 8.691, 8.67], [1.562, 5.592, 10.016], [7.865, 5.227, 7.342], [2.407, 1.551, 6.402], [7.926, 8.233, 15.227], [0.747, 5.187, 11.458], [0.943, 5.465, 8.548], [9.067, 4.085, 7.42], [7.814, 9.154, 9.398], [6.34, 8.063, 19.725], [0.387, 9.993, 7.951], [8.461, 1.382, 13.282], [7.113, 1.825, 12.496], [1.448, 0.438, 5.706], [6.9, 4.457, 11.931], [2.626, 7.117, 15.255], [7.754, 7.709, 8.64], [0.261, 3.629, 11.238], [8.077, 10.421, 8.406], [6.102, 5.738, 11.197], [1.898, 6.249, 16.373], [0.643, 8.482, 5.768], [5.111, 9.277, 6.33], [0.287, 9.986, 6.328], [4.492, 8.036, 7.213], [2.027, 2.975, 5.668], [0.948, 0.635, 8.952], [1.867, 4.512, 7.628], [1.829, 4.585, 16.008], [8.544, 9.91, 23.925], [8.969, 4.382, 19.733], [4.664, 9.903, 25.411], [8.722, 2.88, 21.792], [9.936, 1.114, 21.37], [3.244, 1.162, 19.85], [0.722, 2.646, 21.069], [2.641, 6.418, 19.775], [6.065, 2.846, 21.554], [4.988, 8.171, 21.31], [0.71, 1.148, 25.022], [2.276, 9.732, 19.844], [7.429, 1.161, 23.641], [6.469, 4.647, 19.793], [6.02, 9.972, 21.374], [5.961, 1.156, 25.035], [7.596, 6.444, 19.928], [3.302, 6.394, 23.93], [1.203, 7.779, 20.291], [1.855, 9.896, 25.449], [6.157, 6.418, 21.605], [4.664, 6.397, 25.412], [8.886, 8.37, 19.822], [1.856, 6.393, 25.449], [2.653, 6.318, 17.827], [7.109, 6.409, 25.463], [1.859, 2.894, 25.448], [1.254, 5.0, 20.339], [4.714, 4.653, 23.447], [0.712, 8.146, 25.026], [4.71, 1.151, 23.45], [0.711, 4.646, 25.025], [2.408, 3.107, 20.048], [4.023, 3.188, 16.722], [4.667, 2.905, 25.404], [7.964, 6.488, 18.05], [7.426, 2.87, 20.05], [10.11, 8.332, 21.335], [9.146, 6.388, 21.604], [4.804, 1.125, 21.265], [3.59, 6.421, 21.719], [10.109, 4.483, 21.299], [9.957, 1.16, 23.438], [3.536, 2.926, 21.798], [9.961, 8.155, 23.442], [4.714, 8.145, 23.453], [9.914, 9.909, 25.396], [5.961, 4.656, 25.037], [8.547, 6.409, 23.93], [3.702, 8.238, 19.691], [7.432, 8.157, 23.645], [7.11, 2.907, 25.457], [7.107, 9.907, 25.454], [8.762, 9.93, 21.834], [5.067, 4.696, 21.349], [3.538, 9.875, 21.794], [2.183, 1.146, 23.634], [9.915, 6.404, 25.404], [8.81, 1.163, 19.727], [8.545, 2.91, 23.926], [3.3, 9.897, 23.932], [6.148, 1.286, 19.561], [7.4, 9.923, 19.765], [3.764, 4.605, 19.788], [9.959, 4.658, 23.441], [2.188, 8.144, 23.64], [7.432, 4.663, 23.646], [2.184, 4.645, 23.635], [1.276, 9.963, 18.233], [9.917, 2.906, 25.398], [5.963, 8.153, 25.039], [3.3, 2.897, 23.927], [8.472, 6.247, 13.565], [1.785, 2.854, 13.544], [4.646, 9.611, 15.947], [8.229, 10.337, 13.675], [8.254, 2.71, 17.187], [10.299, 1.193, 17.234], [4.01, 3.613, 14.128], [1.771, 1.933, 15.813], [3.872, 6.005, 13.523], [3.549, 3.632, 10.244], [6.435, 9.368, 12.338], [9.482, 8.362, 17.443], [9.643, 4.853, 17.42], [5.264, 5.432, 15.582], [7.383, 9.847, 17.86], [2.377, 9.554, 15.293], [9.904, 8.294, 13.56], [0.372, 6.678, 16.606], [6.513, 7.008, 12.113], [8.718, 2.198, 14.639], [0.746, 10.133, 21.134], [5.932, 7.675, 16.684], [0.306, 8.505, 11.497], [5.678, 0.888, 16.971]]}, "run_times": ["melt and quench of 2 cells with the learned potential PET-MAD, 64 runs (168 atoms): 3,206 to 5,577 s each on 4 vCPUs (AMD EPYC, Intel Xeon).", "r²SCAN relaxation, 128 runs (168 atoms): 98 to 1,326 s each on 16 vCPUs (AMD EPYC, Intel Xeon).", "HSE06 single point, 4 runs (168 atoms): 426 to 1,154 s each on 16 vCPUs (AMD EPYC, Intel Xeon)."]}